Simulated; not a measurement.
{"formula": "BTe", "space_group": "R-3m", "property": "electric field gradients and quadrupole couplings", "method": {"name": "r²SCAN+rVV10", "program": "dft", "known_error": "In our tests on 74 crystals, 83 quadrupole couplings of various elements lay typically 10% from the measured ones, and within 25% four times in five, though small ones can be far off."}, "notes": ["The gradients are for atoms at rest. Vzz is the tensor's principal value of largest size. A coupling is the size of eQVzz/h, for the isotope's tabulated quadrupole moment Q (Stone, IAEA, INDC(NDS)-0833, 2021).", "Spin–orbit coupling is left out, which can move the gradients at and beside Te. In our tests it moved some heavy elements' by next to nothing, and Bi's in Bi₂Se₃ by over half.", "The remaining notes are on the crystal's structure and ground state.", "The gap in r²SCAN+rVV10 is typically 20 to 30% too narrow, by our tests.", "With spin–orbit coupling a gap in r²SCAN+rVV10 is usually too narrow, so it needn't be nearer the real one than the gap without."], "structure": {"cell": {"a": 3.572, "c": 22.511}, "sites": [["B", "6c", 0, 0, 0.0372], ["Te", "6c", 0, 0, 0.2507]], "relaxed_in": "r²SCAN+rVV10", "starting_structure": "a guess, made by putting other elements into a known structure and scaling its cell"}, "values": {"sites": {"B": {"Vzz_1e21_V_per_m2": -1.8, "asymmetry": 0.0, "Vzz_axis": "along c (towards a neighbouring B)", "isotope": "11B", "quadrupole_coupling_size_MHz": 1.77, "highest_NQR_line_MHz": 0.884}, "Te": {"Vzz_1e21_V_per_m2": -33.1, "asymmetry": 0.0}}}, "ground_state": {"method": "r²SCAN+rVV10", "program": "dft", "energy_above_hull_meV_per_atom": 130, "magnetic_order": "none"}, "notes_on_the_results": {"notes": ["By Löwdin's projections, B's p orbital along the axis of Vzz holds 0.96 electrons, and the two across it 0.78 each on average. These counts move charge from anions to cations, so they compare only between sites with like neighbours, and to about 0.03 electron. In our tests an imbalance of under 0.2 electron followed the gradient poorly."]}, "run_times": {"this_property": ["r²SCAN+rVV10 single point with electric field gradients (4 atoms, 512 k-points): 6 s on 4 vCPUs (AMD EPYC).", "r²SCAN+rVV10 single point (4 atoms, 512 k-points): 7 s on 4 vCPUs (AMD EPYC).", "Together these used 52 vCPU-seconds."]}}